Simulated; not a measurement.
{"formula": "Sr2LaGaO5", "space_group": "Fmmm", "property": "orbital make-up of the electronic states", "method": {"name": "r²SCAN, with Löwdin's projections of the states", "program": "our DFT code", "known_error": "In our tests on 61 crystals, our DFT code and VASP agreed within 0.05 eV on a centre and 1 point on a share nine times in ten, but another choice of orbitals often changes a share by 10 to 60% of itself, and typically moves a centre by 0.1 eV, or by 0.3 for an early metal's d and 0.7 for a metal's p."}, "notes": ["Our DFT code projects the states on free atoms' orbitals, made orthogonal by Löwdin's method, and our own script averages over energy, so counts and shares are approximate.", "A shell's centre is the mean energy of the middle 80% of its filled states, over all its element's atoms, and its marks are the means around their 10% and 90% points. Its count includes its share of the bonds, so a formally empty shell has one too.", "What a shell has below the lowest energy that is counted, as in the 2s bands of N, O and F, is left out, so its count can be short.", "Energies are from the valence-band top, and states are counted down to −12 eV, or −17 for Ga 4s. A shell may have gaps between its marks, so its centre is a mean and needn't be a level. Weight in a distant band can pull a mark far out, and the centre too.", "The shares of the highest filled and the lowest empty state are means over any states that are degenerate with them. Those within 0.3 eV can differ, since a flatter band nearby can outweigh that state.", "The rest of the states lies in shells that aren't named, such as most elements' outer s, or in no orbital, as between the atoms. Most metals' empty p shells aren't projected on, so their neighbours' counts and shares take in part of that weight.", "The empty d shell of Sr is projected on for the shares, and not for the counts.", "The d shells of Sr and La are wide enough to take in part of the neighbours' states, so their weight in the filled states can be too high.", "The f shell of La is empty in the free atom, so its count is mixed in from other states, and its weight in the filled states depends much on the projection.", "r²SCAN puts the empty f levels of La too low, so their share of the lowest empty states can be too high.", "The remaining notes are on the crystal's structure and ground state.", "The gap in r²SCAN is typically 20 to 30% too narrow, by our tests."], "structure": {"cell": {"a": 9.583, "b": 9.702, "c": 11.353}, "sites": [["Sr", "8f", 0.25, 0.25, 0.25], ["Sr", "8g", 0.1734, 0, 0], ["La", "8h", 0, 0.3208, 0], ["Ga", "8i", 0, 0, 0.2486], ["O", "8e", 0.25, 0.25, 0], ["O", "16m", 0, 0.1474, 0.1463], ["O", "16n", 0.1429, 0, 0.356]], "relaxed_in": "r²SCAN", "starting_structure": "a calculated one from the Materials Project"}, "values": {"filled_shells": {"La 5d": {"electrons_per_atom": 1.2, "centre_eV": -2.4, "lower_mark_eV": -4.0, "upper_mark_eV": -1.0}, "La 4f": {"electrons_per_atom": 0.2, "centre_eV": -1.51, "lower_mark_eV": -3.3, "upper_mark_eV": -0.4}, "Ga 4s": {"electrons_per_atom": 0.5, "centre_eV": -5.42, "lower_mark_eV": -7.9, "upper_mark_eV": -5.3}, "Ga 4p": {"electrons_per_atom": 0.8, "centre_eV": -3.38, "lower_mark_eV": -3.8, "upper_mark_eV": -2.7}, "O 2p": {"electrons_per_atom": 5.1, "centre_eV": -1.92, "lower_mark_eV": -3.8, "upper_mark_eV": -0.6}}, "shares_within_0.3_eV_of_the_valence_band_top_percent": {"O 2p": 89, "La 4f": 2, "La 5d": 2, "Sr 4d": 2, "the rest": 4}, "shares_within_0.3_eV_of_the_conduction_band_bottom_percent": {"La 5d": 56, "La 4f": 23, "O 2p": 8, "Sr 4d": 7, "Ga 4p": 2, "the rest": 5}, "shares_of_the_highest_filled_state_percent": {"O 2p": 90, "La 4f": 3, "La 5d": 1, "Sr 4d": 1, "the rest": 5}, "shares_of_the_lowest_empty_state_percent": {"La 5d": 64, "La 4f": 15, "Sr 4d": 7, "O 2p": 6, "Ga 4p": 3, "the rest": 5}}, "ground_state": {"method": "r²SCAN", "program": "our DFT code", "energy_above_hull_meV_per_atom": 4, "magnetic_order": "none"}, "run_times": {"this_property": ["Our DFT code, r²SCAN single point with density of states, 2 runs (18 atoms, 5×5×5 k-mesh, 10×10×10 k-mesh for the density of states): 37 to 39 s each on 16 vCPUs (AMD EPYC).", "Of these, the runs added for the analysis of the shells (methods run: r²SCAN) used 10 vCPU-minutes.", "Of these, the runs added for the analysis of the band edges (methods run: r²SCAN) used 9.9 vCPU-minutes.", "A calculation may also rest on runs that weren't added for it."]}}